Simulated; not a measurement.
{"formula": "Ca3ScRh8", "space_group": "R3m", "property": "relaxed structure and formation energy", "method": {"name": "r²SCAN", "program": "dft", "known_error": "On alloys and other crystals with few anions or none in our tests, it missed measured formation enthalpies by 0.05 eV per atom and volumes by 1.5% on average. Its competing phases and elements may have used any of our builds. Put on one zero, their energies agreed within 0.13 meV per atom in nine of ten, but about one magnetic run in fifty ended in another state."}, "notes": ["A learned potential took the relaxation's first steps, and DFT finished it. No distortion of lower symmetry was looked for, except any that an order of spins or orbitals brings, so the crystal may be unstable against one.", "The hull is built from a list of measured and predicted phases of these elements, in the same method. Most of those were relaxed by a learned potential and then loosely by DFT, which in a few left the potential's cell as it was.", "In our tests the cohesive energies of 22 transition metals missed by 0.4 eV per atom on average, and a compound carries its elements' errors in proportion.", "The states at the Fermi level are averaged over about 0.1 eV.", "A label such as Ca1 counts that element's sites, in the structure's order.", "The formation energy is relative to fcc Ca, hcp Sc (ferromagnetic in r²SCAN, unlike the real metal; the moments lower that metal by about 40 meV per Sc atom) and fcc Rh.", "Our list of phases has no other structure of this formula, so none was compared."], "values": {"formation_energy_eV_per_atom": -0.511, "energy_above_hull_meV_per_atom": 22, "cohesive_energy_eV_per_atom": 4.99, "band_gap_eV": 0.0, "states_at_fermi_level_per_eV_per_atom": 0.92, "unenhanced_sommerfeld_coefficient_mJ_per_K2_per_mol_of_atoms": 2.17, "density_g_per_cm3": 7.95, "volume_Å3_per_atom": 17.2, "magnetic_order": "none", "dimensions_of_bonding": 3, "is_polar": true, "nearest_neighbours_Å": {"Rh–Rh": 2.59, "Sc–Rh": 3.02, "Ca–Rh": 3.05}, "neighbours": {"Ca1": "12 Rh (3 at 3.05, 6 at 3.06 and 3 at 3.09 Å), 1 Ca at 3.21 Å and 3 Sc at 3.23 Å", "Ca2": "12 Rh (3 at 3.09 and 9 at 3.12 Å) and 4 Ca (1 at 3.21 and 3 at 3.22 Å)", "Ca3": "12 Rh (3 at 3.09, 6 at 3.12 and 3 at 3.13 Å), 3 Ca at 3.22 Å and 1 Sc at 3.24 Å", "Sc": "12 Rh (3 at 3.02, 6 at 3.07 and 3 at 3.09 Å) and 4 Ca (3 at 3.23 and 1 at 3.24 Å)", "Rh1": "6 Rh (3 at 2.59 and 3 at 2.60 Å), 3 Sc at 3.09 Å and 3 Ca at 3.09 Å [icosahedron]", "Rh2": "6 Rh (3 at 2.66 and 3 at 2.67 Å) and 6 Ca at 3.09 Å [icosahedron]", "Rh3": "6 Rh at 2.59 to 2.67 Å, 4 Ca (1 at 3.05 and 3 at 3.12 Å) and 2 Sc at 3.07 Å [icosahedron]", "Rh4": "6 Rh (1 at 2.60, 2 at 2.61 and 3 at 2.66 Å), 1 Sc at 3.02 Å and 5 Ca (2 at 3.06, 2 at 3.12 and 1 at 3.13 Å) [icosahedron]"}, "lowest_mixture_of_other_formulas": [{"formula": "CaRh2", "space_group": "P6_3/mmc", "share_of_atoms": 0.75, "formation_energy_eV_per_atom": -0.448, "structure_is_by_analogy": true}, {"formula": "ScRh3", "space_group": "Pm-3m", "share_of_atoms": 0.167, "formation_energy_eV_per_atom": -0.646, "structure_is_from": "the Materials Project"}, {"formula": "ScRh", "space_group": "Pm-3m", "share_of_atoms": 0.083, "formation_energy_eV_per_atom": -1.075, "structure_is_from": "the Materials Project"}], "energy_above_that_mixture_meV_per_atom": 22}, "structure": {"cell": {"a": 5.27, "c": 25.756}, "sites": [["Ca", "3a", 0, 0, 0], ["Ca", "3a", 0, 0, 0.1248], ["Ca", "3a", 0, 0, 0.4993], ["Sc", "3a", 0, 0, 0.6251], ["Rh", "3a", 0, 0, 0.3119], ["Rh", "3a", 0, 0, 0.8119], ["Rh", "9b", 0.1656, 0.8344, 0.8972], ["Rh", "9b", 0.168, 0.832, 0.3934]], "relaxed_in": "r²SCAN", "before_relaxation": {"source": "a calculated one from the Alexandria database", "space_group": "R3m", "cell": {"a": 5.308, "c": 26.075}, "sites": [["Ca", "3a", 0, 0, 0], ["Ca", "3a", 0, 0, 0.1246], ["Ca", "3a", 0, 0, 0.4994], ["Sc", "3a", 0, 0, 0.6253], ["Rh", "3a", 0, 0, 0.3119], ["Rh", "3a", 0, 0, 0.812], ["Rh", "9b", 0.1656, 0.8344, 0.8972], ["Rh", "9b", 0.168, 0.832, 0.3935]]}}, "notes_on_the_results": {"notes": ["No lower state came from starting with parallel or opposed spins."]}, "run_times": {"relaxation_and_ground_state": ["The learned potential PET-MAD, first guess at the structure, which DFT may not use (12 atoms): 19 s on 4 vCPUs (AMD EPYC).", "r²SCAN single point, 19 runs (12 atoms): from 12 s (196 k-points, light settings) to 43 s (196 k-points, spin-polarised, light settings) on 4 vCPUs (AMD EPYC), summing to 10 min.", "r²SCAN single point, 3 runs (12 atoms, 196 k-points, spin-polarised, light settings): 29 to 34 s each on 16 vCPUs (AMD EPYC), summing to 93 s.", "r²SCAN relaxation (12 atoms, 196 k-points, 4 steps): 12 s on 16 vCPUs (AMD EPYC).", "r²SCAN single point with band energies (12 atoms, 256 k-points, bands at 150 k-points): 11 s on 16 vCPUs (AMD EPYC).", "Together these used 74 vCPU-minutes."]}}